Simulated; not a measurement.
{"formula": "CuSbS2", "space_group": "Pnma", "property": "vacancy", "of": {"defect": "S vacancy", "site": ["S", "4c", 0.378, 0.25, 0.5986], "charge": 0}, "method": {"name": "r²SCAN+rVV10 supercell, relaxed in a fixed cell", "program": "dft", "known_error": "In 25 pure metals the vacancy's energy was 0.3 eV from the measured one on average and up to 1.1 eV off, and five vacancies other than O's in compounds with a gap were 0.2 to 1.1 eV too low; no alloy or metallic compound was checked, and of magnetic compounds only two oxides, whose O vacancies were 0.3 and 0.9 eV too high."}, "notes": ["It is in a supercell of 96 atoms that repeats every 12.1 Å.", "In the compound the chemical potential of S is at most its element's, and wherever it is lower, the vacancy costs less by as much.", "Only the neutral defect was calculated, though in a crystal with a gap a charged one may cost less.", "An element's sites are numbered in the order in which the structure lists them.", "The values leave out spin–orbit coupling.", "The remaining notes are on the crystal's structure and ground state.", "r²SCAN+rVV10 puts Cu's and Ag's filled d levels too high, so such a compound's gap is typically 0.6 to 1.1 eV too narrow, and can close."], "caution": "The crystal's structure or ground state is in some doubt; see the notes after the results.", "structure": {"cell": {"a": 6.045, "b": 3.772, "c": 14.41}, "sites": [["Cu", "4c", 0.2458, 0.25, 0.1736], ["Sb", "4c", 0.2738, 0.25, 0.9364], ["S", "4c", 0.1216, 0.25, 0.3224], ["S", "4c", 0.378, 0.25, 0.5986]], "relaxed_in": "r²SCAN+rVV10", "starting_structure": "a measured one from the Crystallography Open Database"}, "values": {"formation_energy_with_its_atom_put_in_its_element_eV": 2.07, "the_same_with_no_atom_moved_eV": 2.59, "element_as": "orthorhombic S₈ (space group Fddd)", "change_of_net_moment_muB": 0.0}, "ground_state": {"method": "r²SCAN+rVV10", "program": "dft", "energy_above_hull_meV_per_atom": 2, "magnetic_order": "none"}, "notes_on_the_results": {"notes": ["Of the sites that DFT relaxed, the cheapest is S2.", "Relaxing moves the nearest atoms: 2 Cu by 0.52 Å outwards; 1 Sb by 0.28 Å inwards. The distances that shorten by 0.4 Å or more, to under 3.6 Å, are 2 Cu–Cu from 3.77 to 3.30 Å.", "The crystal's gap in r²SCAN+rVV10 is 0.98 eV, and the vacancy leaves no level deep in it, and no free electrons or holes. Its filled levels lie in the valence band or near it, so any electrons that it frees lie that low, which doesn't rule out a deep donor.", "A learned potential (PET-OMat) gave DFT its first guesses. It also pushed the atoms around this vacancy to look for other minima, and the lowest that it reached in that way led DFT to the same energy as another starting structure. From the undistorted crystal, DFT reached the same energy. Also relaxed: S1 from a pushed guess, 0.04 eV higher (its largest move is Cu's 0.91 Å and its shortest new contact is Cu–Sb at 2.77 Å); S1 from its first guess, 0.18 eV higher (its largest move is Cu's 0.52 Å and its shortest new contact is Sb–Sb at 3.20 Å).", "The remaining notes are on the crystal's structure and ground state.", "Learned potentials relaxed some other structures of this formula and put them higher, and DFT didn't calculate them, so one may still be lower."]}, "run_times": {"this_property": ["The learned potential PET-OMat, relaxations of a supercell with a vacancy (95 atoms, 2 defect positions): 1.8 min on 16 vCPUs (AMD EPYC).", "r²SCAN+rVV10 relaxation in a fixed cell, 7 runs (4 k-points): from 38 s (96 atoms, 5 steps) to 54 s (95 atoms, 7 steps) on 16 vCPUs (AMD EPYC), summing to 5.3 min.", "r²SCAN+rVV10 single point, 16 runs (95 atoms): from 19 s (4 k-points) to 55 s (12 k-points) on 16 vCPUs (AMD EPYC), summing to 11 min.", "r²SCAN+rVV10 single point, 2 runs (16 atoms): 12 s (24 k-points) and 18 s (72 k-points) on 4 vCPUs (AMD EPYC).", "Together these used 4.9 vCPU-hours.", "Its runs, timed or not, include those on the perfect crystal, but not any shared ones behind its element's energy."]}}